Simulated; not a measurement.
{"material": "amorphous Ta₁O₁.₅₂N₀.₆₅ on Si₃Ge", "family": "amorphous insulators on silicon, germanium and other cubic channels", "design": {"channel": "Si3Ge", "host": "Ta", "guest": null, "share": 0.4, "nitrogen": 0.3}, "what": "one periodic stack of amorphous Ta₁O₁.₅₂N₀.₆₅ and Si₃Ge(001), with two interfaces", "formula": "Ta36Ge24N28O64Si64", "method": "A stack is periodic, with two abrupt interfaces on Si₃Ge(001), and has no native oxide, interlayer, hydrogen or fixed charge. The insulator has just enough extra anions to take the electrons of the faces' cut bonds. The channel is an unstrained, ordered cell of eight atoms, and not a random alloy. The insulator was melted and quenched between the faces by the learned potential PET-MAD, with every mass set to 25 u, under restraints that keep the channel whole, its back bonds free of anions, the anions apart and the film unpolarised. Then r²SCAN relaxed it for up to about eight steps at one k-point, with the channel's inner planes held, and lined up the two sides by the potentials at their atoms. The insulator's edges are medians over 6 cells of the glass alone, which PET-MAD quenched and r²SCAN relaxed. They are from PBE0 with 1/ε∞ of exact exchange, in one snapshot of PET-MAD's zero-point and 300 K vibrations. The channel's edges are HSE06's at r²SCAN's lattice, with the valence edge raised as spin–orbit coupling raises r²SCAN's. The code is our DFT code, but for the channel's lattice and spin–orbit shift and the glass's ε∞, which are VASP's.", "check_against_measurements": {"summary": "This method failed its check, against internal photoemission from one group on 12 channels and photoemission from seven groups on silicon. Between channels, a change in the insulator's conduction edge over the channel's valence edge was 0.68 eV off (root mean square), where 0.5 was allowed and predicting no change gives 0.70. A change of insulator was 0.69 eV off for electrons, against 0.64, and 0.87 for holes, against 0.92. Without silica, both were about twice as far off as predicting no change. Against internal photoemission, the conduction edges of insulators other than silica lay 0.5 eV too low on silicon, on average, and 0.5 eV too high on germanium. Barriers for holes were 0.7 eV too high on average, and Al₂O₃'s and HfO₂'s on silicon 0.9 to 2.3 eV too high. Nine of the alloy channels weren't compared, SiGe among them. The channel's gap, which the barrier for electrons subtracts, is unchecked, as are the density, the permittivity and the bonds.", "properties": {}}, "caveats": ["The potential feels no long-range field, and it sets where the ions near the interface end up, and so the interface's dipole. Melting eight pairs again in r²SCAN moved their mean barriers by up to 0.7 eV, and the standard errors leave that out.", "A stack has a gap if r²SCAN gives it over 0.3 eV at its one k-point. The others are averaged in, and the mean is unsound if they are the majority.", "By our own rule, a cell is partly crystallised if its cations' strongest Bragg peak is over half a perfect crystal's. Glassy ones have 0.15 to 0.4 of it, and some lie between.", "The hybrid's gaps of these glasses can miss those of real films by about 2 eV either way. Silica's is 9.9 eV against a measured 8.9 (Afanas'ev and Stesmans, 2000)."], "against_photoemission": "This very pair wasn't compared. In the check's Ta₂O₅ on Si, the barrier for holes is 0.53 eV above one group's measured value. Nitrogen moves the valence edge, and this design may miss by another amount.", "this_stack": {"electron_barrier_ev": -0.067, "hole_barrier_ev": 2.965, "r2scan_gap_at_one_k_point_ev": 0.364}, "mean_of_all_stacks": {"electron_barrier_ev": 0.237, "hole_barrier_ev": 2.66, "percent_with_a_gap": 80.0}, "partly_crystallised": false, "strongest_bragg_peak_of_the_cations": 0.233, "mean_atom_of_the_channel_faces": {"bonds_to_insulator_anions": 2.062, "bonds_to_insulator_cations": 0.062, "bonds_along_the_face": 0.0, "share_with_under_four_bonds": 0.0}, "largest_force_left_ev_angstrom": 0.057, "quench_ps": 13.8, "structure_from_learned_potential": {"lattice_angstrom": [[10.99, 0.0, 0.0], [0.0, 10.99, 0.0], [0.0, 0.0, 30.709]], "sites_fractional": [["Si", 0.9671, 0.9815, 0.4453], ["Si", 0.2643, 0.2683, 0.4579], ["Si", 0.0416, 0.5368, 0.4513], ["Si", 0.2284, 0.7343, 0.437], ["Si", 0.5302, 0.0298, 0.4525], ["Si", 0.7266, 0.2434, 0.4453], ["Si", 0.4538, 0.4949, 0.4528], ["Si", 0.774, 0.7741, 0.4446], ["Ge", 0.1241, 0.3713, 0.4083], ["Si", 0.3763, 0.1306, 0.4101], ["Ge", 0.1109, 0.8789, 0.4002], ["Si", 0.3715, 0.6235, 0.3976], ["Ge", 0.6128, 0.3912, 0.4073], ["Si", 0.8684, 0.1307, 0.4025], ["Ge", 0.624, 0.8815, 0.404], ["Si", 0.8921, 0.6337, 0.404], ["Si", 1.0, 0.2512, 0.3597], ["Ge", 0.2543, 0.0059, 0.3606], ["Si", 0.9993, 0.7505, 0.3546], ["Ge", 0.2453, 0.4933, 0.357], ["Si", 0.4977, 0.2524, 0.3608], ["Ge", 0.7494, 0.0025, 0.3566], ["Si", 0.502, 0.7517, 0.3582], ["Ge", 0.7543, 0.5058, 0.3609], ["Si", 0.1236, 0.1264, 0.3131], ["Si", 0.3764, 0.3736, 0.3131], ["Si", 0.1236, 0.6264, 0.3131], ["Si", 0.3764, 0.8736, 0.3131], ["Si", 0.6236, 0.1264, 0.3131], ["Si", 0.8764, 0.3736, 0.3131], ["Si", 0.6236, 0.6264, 0.3131], ["Si", 0.8764, 0.8736, 0.3131], ["Si", 0.9986, 0.0014, 0.2694], ["Si", 0.2514, 0.2486, 0.2694], ["Si", 0.9986, 0.5014, 0.2694], ["Si", 0.2514, 0.7486, 0.2694], ["Si", 0.4986, 0.0014, 0.2694], ["Si", 0.7514, 0.2486, 0.2694], ["Si", 0.4986, 0.5014, 0.2694], ["Si", 0.7514, 0.7486, 0.2694], ["Ge", 0.1236, 0.3736, 0.2247], ["Si", 0.3764, 0.1264, 0.2247], ["Ge", 0.1236, 0.8736, 0.2247], ["Si", 0.3764, 0.6264, 0.2247], ["Ge", 0.6236, 0.3736, 0.2247], ["Si", 0.8764, 0.1264, 0.2247], ["Ge", 0.6236, 0.8736, 0.2247], ["Si", 0.8764, 0.6264, 0.2247], ["Si", 0.9986, 0.2486, 0.1789], ["Ge", 0.2514, 0.0014, 0.1789], ["Si", 0.9986, 0.7486, 0.1789], ["Ge", 0.2514, 0.5014, 0.1789], ["Si", 0.4986, 0.2486, 0.1789], ["Ge", 0.7514, 0.0014, 0.1789], ["Si", 0.4986, 0.7486, 0.1789], ["Ge", 0.7514, 0.5014, 0.1789], ["Si", 0.1236, 0.1264, 0.1342], ["Si", 0.3764, 0.3736, 0.1342], ["Si", 0.1236, 0.6264, 0.1342], ["Si", 0.3764, 0.8736, 0.1342], ["Si", 0.6236, 0.1264, 0.1342], ["Si", 0.8764, 0.3736, 0.1342], ["Si", 0.6236, 0.6264, 0.1342], ["Si", 0.8764, 0.8736, 0.1342], ["Si", 0.9909, 0.0031, 0.0895], ["Si", 0.2443, 0.2517, 0.0882], ["Si", 0.9996, 0.5, 0.0877], ["Si", 0.2571, 0.7419, 0.0907], ["Si", 0.4943, 0.0017, 0.0896], ["Si", 0.7505, 0.2527, 0.0887], ["Si", 0.5083, 0.4937, 0.0931], ["Si", 0.7461, 0.7563, 0.0906], ["Ge", 0.1204, 0.3719, 0.0379], ["Si", 0.3616, 0.1168, 0.0449], ["Ge", 0.1083, 0.8534, 0.0515], ["Si", 0.3957, 0.6199, 0.0489], ["Ge", 0.5997, 0.3518, 0.044], ["Si", 0.8709, 0.1317, 0.0406], ["Ge", 0.6192, 0.8807, 0.0429], ["Si", 0.8618, 0.6247, 0.0475], ["Si", 0.0154, 0.2158, 0.9898], ["Ge", 0.2134, 0.9875, 0.0032], ["Si", 0.9734, 0.7535, 0.0025], ["Ge", 0.2945, 0.4802, 0.0003], ["Si", 0.4361, 0.2, 0.9806], ["Ge", 0.6948, 0.0545, 0.9957], ["Si", 0.5312, 0.7218, 0.0011], ["Ge", 0.7239, 0.502, 0.0034], ["N", 0.9566, 0.4842, 0.8779], ["Ta", 0.8165, 0.9078, 0.5744], ["N", 0.7271, 0.3198, 0.7041], ["O", 0.4434, 0.0782, 0.7864], ["N", 0.3524, 0.5733, 0.6519], ["N", 0.2669, 0.5876, 0.9512], ["O", 0.9323, 0.0304, 0.7637], ["Ta", 0.3047, 0.3987, 0.7769], ["O", 0.4142, 0.342, 0.8224], ["N", 0.138, 0.7238, 0.8855], ["Ta", 0.1755, 0.5676, 0.6828], ["O", 0.1765, 0.7093, 0.5611], ["Ta", 0.5557, 0.4112, 0.8514], ["O", 0.979, 0.2807, 0.5403], ["O", 0.7522, 0.3014, 0.5749], ["O", 0.9275, 0.032, 0.5562], ["O", 0.632, 0.6252, 0.9832], ["N", 0.6182, 0.8548, 0.8716], ["Ta", 0.7613, 0.932, 0.8888], ["Ta", 0.6111, 0.6495, 0.5328], ["Ta", 0.8635, 0.1576, 0.8029], ["O", 0.2441, 0.449, 0.72], ["O", 0.3063, 0.801, 0.4765], ["Ta", 0.5888, 0.7875, 0.7355], ["N", 0.7089, 0.5153, 0.5388], ["Ta", 0.3365, 0.9488, 0.7992], ["O", 0.868, 0.8805, 0.4646], ["O", 0.3303, 0.5613, 0.7921], ["O", 0.6959, 0.3384, 0.8775], ["N", 0.4584, 0.7812, 0.9585], ["O", 0.1471, 0.3606, 0.7984], ["O", 0.9297, 0.7783, 0.5775], ["Ta", 0.895, 0.9542, 0.7118], ["O", 0.8114, 0.0913, 0.6868], ["N", 0.3653, 0.3411, 0.97], ["O", 0.7893, 0.4514, 0.9522], ["Ta", 0.4307, 0.148, 0.6122], ["O", 0.1497, 0.6814, 0.7302], ["Ta", 0.6915, 0.5583, 0.7765], ["O", 0.4962, 0.9634, 0.4987], ["O", 0.3399, 0.2974, 0.6125], ["O", 0.3807, 0.0377, 0.5711], ["O", 0.1294, 0.4016, 0.9379], ["O", 0.0377, 0.9754, 0.6771], ["O", 0.3766, 0.1068, 0.9441], ["N", 0.4705, 0.8256, 0.7826], ["O", 0.8719, 0.3687, 0.6421], ["O", 0.7408, 0.0126, 0.9411], ["Ta", 0.6995, 0.3334, 0.6394], ["Ta", 0.2218, 0.6591, 0.8315], ["Ta", 0.6511, 0.0323, 0.6641], ["O", 0.701, 0.7017, 0.4814], ["O", 0.0791, 0.7066, 0.651], ["O", 0.1293, 0.1205, 0.595], ["Ta", 0.2874, 0.379, 0.9115], ["N", 0.4675, 0.5913, 0.497], ["Ta", 0.0472, 0.6558, 0.5951], ["N", 0.3178, 0.9832, 0.8599], ["N", 0.6018, 0.5737, 0.8356], ["O", 0.5376, 0.9642, 0.6228], ["O", 0.949, 0.4885, 0.489], ["O", 0.6888, 0.7369, 0.7886], ["O", 0.0713, 0.002, 0.893], ["N", 0.1641, 0.6211, 0.4706], ["O", 0.2243, 0.5028, 0.8692], ["Ta", 0.243, 0.0573, 0.9061], ["O", 0.9391, 0.5302, 0.5761], ["N", 0.0176, 0.6675, 0.9595], ["Ta", 0.9832, 0.4151, 0.8169], ["O", 0.2223, 0.8055, 0.8022], ["N", 0.0654, 0.2404, 0.6827], ["N", 0.6188, 0.613, 0.7203], ["O", 0.7109, 0.8998, 0.7146], ["Ta", 0.8553, 0.3612, 0.9059], ["O", 0.9135, 0.7817, 0.7304], ["Ta", 0.5412, 0.7455, 0.8358], ["O", 0.7832, 0.9239, 0.633], ["Ta", 0.5208, 0.6201, 0.6569], ["O", 0.2436, 0.2299, 0.8877], ["N", 0.5526, 0.0942, 0.7127], ["O", 0.9499, 0.8819, 0.9742], ["O", 0.3641, 0.3787, 0.466], ["N", 0.4193, 0.2895, 0.7377], ["O", 0.384, 0.713, 0.8663], ["Ta", 0.3819, 0.1225, 0.7266], ["O", 0.2464, 0.0249, 0.7517], ["N", 0.9178, 0.2697, 0.847], ["O", 0.0409, 0.0488, 0.4837], ["O", 0.6183, 0.3962, 0.7843], ["O", 0.7738, 0.2985, 0.4934], ["N", 0.3165, 0.1039, 0.6643], ["Ta", 0.6083, 0.2564, 0.7425], ["N", 0.8625, 0.5255, 0.7821], ["Ta", 0.9328, 0.3418, 0.6995], ["Ta", 0.2959, 0.4607, 0.6053], ["O", 0.5866, 0.4549, 0.6448], ["O", 0.5848, 0.1703, 0.9785], ["O", 0.4968, 0.7829, 0.6828], ["O", 0.8131, 0.0365, 0.8447], ["O", 0.4201, 0.7729, 0.552], ["O", 0.2965, 0.5068, 0.548], ["O", 0.927, 0.2901, 0.7632], ["O", 0.5046, 0.235, 0.5554], ["Ta", 0.5165, 0.9142, 0.5574], ["N", 0.1379, 0.4949, 0.6229], ["O", 0.8883, 0.8214, 0.89], ["O", 0.4556, 0.441, 0.8977], ["O", 0.0727, 0.5922, 0.8048], ["N", 0.2186, 0.8966, 0.9488], ["N", 0.0021, 0.5063, 0.7065], ["Ta", 0.8573, 0.4278, 0.537], ["N", 0.6697, 0.8221, 0.5529], ["O", 0.6793, 0.0467, 0.5575], ["N", 0.6054, 0.185, 0.6338], ["O", 0.7031, 0.1767, 0.786], ["O", 0.9378, 0.2518, 0.9452], ["N", 0.626, 0.1445, 0.4706], ["Ta", 0.1388, 0.1072, 0.6561], ["Ta", 0.3038, 0.6682, 0.5179], ["Ta", 0.0916, 0.5676, 0.9185], ["O", 0.1211, 0.1142, 0.9767], ["Ta", 0.063, 0.142, 0.5365], ["O", 0.5689, 0.6523, 0.6013], ["Ta", 0.9905, 0.6369, 0.7488], ["Ta", 0.3215, 0.7459, 0.9288], ["O", 0.203, 0.2152, 0.503], ["Ta", 0.6546, 0.1996, 0.5342], ["Ta", 0.0447, 0.8505, 0.9202]]}, "structure_after_r2scan": {"lattice_angstrom": [[10.99, 0.0, 0.0], [0.0, 10.99, 0.0], [0.0, 0.0, 30.709]], "sites_fractional": [["Si", 0.9654, 0.9799, 0.445], ["Si", 0.2668, 0.2652, 0.4566], ["Si", 0.0423, 0.5341, 0.4505], ["Si", 0.2311, 0.7335, 0.4362], ["Si", 0.5314, 0.0271, 0.452], ["Si", 0.727, 0.24, 0.4444], ["Si", 0.4545, 0.4914, 0.4514], ["Si", 0.7757, 0.7738, 0.4434], ["Ge", 0.1237, 0.3686, 0.4087], ["Si", 0.3775, 0.1278, 0.4102], ["Ge", 0.1112, 0.8786, 0.401], ["Si", 0.3721, 0.6227, 0.3971], ["Ge", 0.6148, 0.3899, 0.4074], ["Si", 0.8692, 0.1296, 0.4024], ["Ge", 0.6241, 0.8792, 0.4038], ["Si", 0.8938, 0.6334, 0.4042], ["Si", 0.9998, 0.2502, 0.3592], ["Ge", 0.2545, 0.0053, 0.3602], ["Si", 0.0001, 0.7506, 0.3546], ["Ge", 0.2444, 0.4926, 0.3566], ["Si", 0.498, 0.2515, 0.3605], ["Ge", 0.7494, 0.0021, 0.3563], ["Si", 0.5015, 0.7506, 0.3574], ["Ge", 0.755, 0.5059, 0.3605], ["Si", 0.1236, 0.1264, 0.3131], ["Si", 0.3764, 0.3736, 0.3131], ["Si", 0.1236, 0.6264, 0.3131], ["Si", 0.3764, 0.8736, 0.3131], ["Si", 0.6236, 0.1264, 0.3131], ["Si", 0.8764, 0.3736, 0.3131], ["Si", 0.6236, 0.6264, 0.3131], ["Si", 0.8764, 0.8736, 0.3131], ["Si", 0.9986, 0.0014, 0.2694], ["Si", 0.2514, 0.2486, 0.2694], ["Si", 0.9986, 0.5014, 0.2694], ["Si", 0.2514, 0.7486, 0.2694], ["Si", 0.4986, 0.0014, 0.2694], ["Si", 0.7514, 0.2486, 0.2694], ["Si", 0.4986, 0.5014, 0.2694], ["Si", 0.7514, 0.7486, 0.2694], ["Ge", 0.1236, 0.3736, 0.2247], ["Si", 0.3764, 0.1264, 0.2247], ["Ge", 0.1236, 0.8736, 0.2247], ["Si", 0.3764, 0.6264, 0.2247], ["Ge", 0.6236, 0.3736, 0.2247], ["Si", 0.8764, 0.1264, 0.2247], ["Ge", 0.6236, 0.8736, 0.2247], ["Si", 0.8764, 0.6264, 0.2247], ["Si", 0.9986, 0.2486, 0.1789], ["Ge", 0.2514, 0.0014, 0.1789], ["Si", 0.9986, 0.7486, 0.1789], ["Ge", 0.2514, 0.5014, 0.1789], ["Si", 0.4986, 0.2486, 0.1789], ["Ge", 0.7514, 0.0014, 0.1789], ["Si", 0.4986, 0.7486, 0.1789], ["Ge", 0.7514, 0.5014, 0.1789], ["Si", 0.1236, 0.1264, 0.1342], ["Si", 0.3764, 0.3736, 0.1342], ["Si", 0.1236, 0.6264, 0.1342], ["Si", 0.3764, 0.8736, 0.1342], ["Si", 0.6236, 0.1264, 0.1342], ["Si", 0.8764, 0.3736, 0.1342], ["Si", 0.6236, 0.6264, 0.1342], ["Si", 0.8764, 0.8736, 0.1342], ["Si", 0.9928, 0.0005, 0.0897], ["Si", 0.246, 0.2505, 0.0885], ["Si", 0.0022, 0.4988, 0.0878], ["Si", 0.2594, 0.7402, 0.0912], ["Si", 0.4968, 0.9996, 0.0903], ["Si", 0.7503, 0.2531, 0.0886], ["Si", 0.5111, 0.4917, 0.0928], ["Si", 0.7485, 0.7543, 0.0908], ["Ge", 0.1244, 0.3718, 0.0372], ["Si", 0.3657, 0.116, 0.0462], ["Ge", 0.1127, 0.8518, 0.052], ["Si", 0.3978, 0.6188, 0.0493], ["Ge", 0.5993, 0.349, 0.0428], ["Si", 0.8735, 0.1302, 0.0416], ["Ge", 0.6208, 0.8777, 0.0436], ["Si", 0.8657, 0.6231, 0.0474], ["Si", 0.0206, 0.2128, 0.9922], ["Ge", 0.2194, 0.9866, 0.0052], ["Si", 0.9817, 0.7497, 0.0037], ["Ge", 0.3014, 0.4776, 0.0007], ["Si", 0.4452, 0.1975, 0.9832], ["Ge", 0.7018, 0.0476, 0.998], ["Si", 0.5355, 0.7177, 0.0023], ["Ge", 0.7283, 0.4997, 0.0051], ["N", 0.9678, 0.4773, 0.8785], ["Ta", 0.8217, 0.8975, 0.5724], ["N", 0.7342, 0.3085, 0.7062], ["O", 0.4538, 0.0717, 0.7879], ["N", 0.3622, 0.5621, 0.6521], ["N", 0.2758, 0.588, 0.9514], ["O", 0.943, 0.0171, 0.7655], ["Ta", 0.3132, 0.3899, 0.7779], ["O", 0.42, 0.3319, 0.8241], ["N", 0.1482, 0.7195, 0.8859], ["Ta", 0.186, 0.5547, 0.682], ["O", 0.175, 0.6926, 0.5609], ["Ta", 0.5629, 0.4005, 0.8529], ["O", 0.9802, 0.2693, 0.5396], ["O", 0.7549, 0.2981, 0.5749], ["O", 0.9396, 0.0173, 0.5577], ["O", 0.6372, 0.6227, 0.9842], ["N", 0.6283, 0.8389, 0.8728], ["Ta", 0.7682, 0.9223, 0.8908], ["Ta", 0.6136, 0.6437, 0.5303], ["Ta", 0.8724, 0.1452, 0.8046], ["O", 0.2542, 0.4395, 0.7206], ["O", 0.3091, 0.7957, 0.4768], ["Ta", 0.5983, 0.7776, 0.7359], ["N", 0.7162, 0.5126, 0.5363], ["Ta", 0.3501, 0.9401, 0.8008], ["O", 0.8664, 0.8802, 0.4658], ["O", 0.3408, 0.5526, 0.7925], ["O", 0.7015, 0.33, 0.8804], ["N", 0.466, 0.7761, 0.9584], ["O", 0.1544, 0.3542, 0.7991], ["O", 0.9284, 0.7617, 0.5778], ["Ta", 0.9073, 0.943, 0.7132], ["O", 0.8225, 0.077, 0.6867], ["N", 0.3691, 0.3366, 0.97], ["O", 0.7987, 0.4492, 0.9531], ["Ta", 0.44, 0.1382, 0.6123], ["O", 0.1581, 0.6707, 0.7288], ["Ta", 0.6994, 0.5438, 0.7761], ["O", 0.4974, 0.9588, 0.4984], ["O", 0.3515, 0.2883, 0.6144], ["O", 0.3813, 0.03, 0.572], ["O", 0.1407, 0.3992, 0.9384], ["O", 0.0492, 0.9622, 0.6786], ["O", 0.3831, 0.1048, 0.9455], ["N", 0.4823, 0.8181, 0.7834], ["O", 0.886, 0.3367, 0.6441], ["O", 0.7462, 0.9972, 0.9437], ["Ta", 0.7131, 0.3221, 0.64], ["Ta", 0.2317, 0.6519, 0.8318], ["Ta", 0.6614, 0.0192, 0.6637], ["O", 0.7002, 0.7001, 0.4798], ["O", 0.081, 0.6891, 0.6508], ["O", 0.1345, 0.1175, 0.5961], ["Ta", 0.295, 0.3695, 0.9117], ["N", 0.469, 0.5853, 0.4967], ["Ta", 0.0459, 0.6399, 0.5952], ["N", 0.3325, 0.9712, 0.8619], ["N", 0.6126, 0.5615, 0.8356], ["O", 0.5431, 0.9603, 0.6216], ["O", 0.9575, 0.4879, 0.4913], ["O", 0.6965, 0.7233, 0.7885], ["O", 0.0832, 0.9982, 0.8931], ["N", 0.1683, 0.617, 0.4694], ["O", 0.2328, 0.4973, 0.8695], ["Ta", 0.2554, 0.05, 0.9072], ["O", 0.9376, 0.5102, 0.5811], ["N", 0.0271, 0.6628, 0.9608], ["Ta", 0.9911, 0.4084, 0.8185], ["O", 0.2334, 0.7979, 0.8023], ["N", 0.0828, 0.2262, 0.6867], ["N", 0.625, 0.6017, 0.7207], ["O", 0.7207, 0.8888, 0.7144], ["Ta", 0.8625, 0.356, 0.9078], ["O", 0.9213, 0.77, 0.73], ["Ta", 0.5519, 0.7323, 0.8361], ["O", 0.7857, 0.9136, 0.6309], ["Ta", 0.53, 0.6113, 0.6558], ["O", 0.2489, 0.2211, 0.8877], ["N", 0.5609, 0.0816, 0.7134], ["O", 0.9607, 0.8769, 0.9741], ["O", 0.3663, 0.3752, 0.4655], ["N", 0.4276, 0.2797, 0.7386], ["O", 0.394, 0.7025, 0.8657], ["Ta", 0.3908, 0.1123, 0.727], ["O", 0.2594, 0.0121, 0.7525], ["N", 0.9202, 0.266, 0.8473], ["O", 0.0404, 0.0456, 0.4837], ["O", 0.6269, 0.3827, 0.786], ["O", 0.7775, 0.2934, 0.4927], ["N", 0.3256, 0.0919, 0.6647], ["Ta", 0.6168, 0.2429, 0.7439], ["N", 0.8719, 0.514, 0.7819], ["Ta", 0.9488, 0.3259, 0.7018], ["Ta", 0.3067, 0.4507, 0.6044], ["O", 0.6088, 0.4517, 0.6447], ["O", 0.5917, 0.1582, 0.9776], ["O", 0.5111, 0.7744, 0.6821], ["O", 0.8202, 0.0311, 0.8477], ["O", 0.4153, 0.7673, 0.5524], ["O", 0.3042, 0.498, 0.5474], ["O", 0.9366, 0.2739, 0.7639], ["O", 0.5131, 0.2216, 0.5568], ["Ta", 0.5132, 0.9042, 0.5562], ["N", 0.1488, 0.4788, 0.6232], ["O", 0.8987, 0.8159, 0.8908], ["O", 0.463, 0.4361, 0.8984], ["O", 0.0814, 0.5889, 0.8046], ["N", 0.2269, 0.8939, 0.9501], ["N", 0.0143, 0.4912, 0.707], ["Ta", 0.8601, 0.4204, 0.5364], ["N", 0.6677, 0.8167, 0.5526], ["O", 0.6957, 0.0412, 0.5561], ["N", 0.616, 0.1752, 0.6359], ["O", 0.7137, 0.1616, 0.7865], ["O", 0.946, 0.2479, 0.9465], ["N", 0.6288, 0.1402, 0.4704], ["Ta", 0.1487, 0.0949, 0.6564], ["Ta", 0.3007, 0.66, 0.5165], ["Ta", 0.1005, 0.5649, 0.9193], ["O", 0.1258, 0.1114, 0.9789], ["Ta", 0.0705, 0.1352, 0.5362], ["O", 0.5686, 0.6422, 0.5995], ["Ta", 0.0008, 0.6258, 0.7483], ["Ta", 0.3306, 0.7446, 0.9281], ["O", 0.2068, 0.2117, 0.5025], ["Ta", 0.6628, 0.1914, 0.5333], ["Ta", 0.0543, 0.8478, 0.9209]]}, "definitions": "The barrier for holes is the channel's valence edge less the insulator's, and that for electrons is the insulator's conduction edge less the channel's. By our own rule, the glass's valence edge passes over one filled level for every 20 anions, which in oxides usually puts it 0.2 to 0.7 eV under the highest, and with nitrogen can put it further. Its conduction edge passes over up to as many empty levels that are spread over fewer than ten atoms.", "run_times": ["r²SCAN and HSE06 on the channel's crystal in our DFT code (8 atoms): 120 s on 16 vCPUs (Intel Xeon).", "melt, quench and vibrations of the glass with PET-MAD, 6 runs (98 atoms): 1,614 to 2,679 s each on 4 vCPUs (AMD EPYC).", "r²SCAN relaxation of the glass in our DFT code, 6 runs (98 atoms): 198 to 735 s each on 16 vCPUs (AMD EPYC, Intel Xeon).", "levels of the glass in our DFT code, once with HSE06 and twice with dielectric-dependent PBE0, 6 runs (98 atoms): 195 to 745 s each on 16 vCPUs (AMD EPYC, Intel Xeon).", "melt and quench of the insulator on the channel with PET-MAD, 10 runs (216 atoms): 876 to 1,719 s each on 16 vCPUs (AMD EPYC).", "r²SCAN relaxation of the stack in our DFT code, 10 runs (216 atoms): 180 to 550 s each on 16 vCPUs (AMD EPYC, Intel Xeon)."]}